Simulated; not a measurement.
{"formula": "SrCa2O3", "space_group": "P-3m1", "property": "point defect", "of": {"defect": "Sr on Ca's site"}, "method": {"name": "r²SCAN supercell at one k-point, searched from several starting structures in PBEsol, corrected for its size, and set against HSE06's band edges", "program": "VASP 6.6.1, with our DFT code for the band edges and the permittivity, and pydefect 0.10.1 for the correction"}, "notes": ["Charges from +2 to −2 were calculated, in a supercell of 54 atoms whose images lie 10.4 Å apart. There, at one mean-value k-point, away from Γ, VASP relaxed 16 defect structures with PBEsol, and then, with r²SCAN, the best at each charge that the defect held. A relaxation stops, often at its first step in the second functional, once it is predicted to gain under 4 meV more in the first or 8 meV in the second, and that gain is counted. One that runs out of steps may have up to 50 meV left. The size correction (after Kumagai and Oba) uses a static permittivity of 15.2 to 15.3 by axis.", "O₂ is taken as no richer than at 1000 K and 1 bar, and all else is at 0 K.", "An electron that might trap itself beside it wasn't sought. Only the nearest neighbours are listed, so longer bonds may be left out. HSE06 often makes so wide a gap too narrow, by a few tenths of an eV or, in the widest, by over 2 eV, so levels may lie further from one edge or both than is given, and one just inside the true gap may be missed. The edges' error also passes into the formation energies of charged states, and of those with a shallow or localised carrier.", "The remaining notes are on the crystal's structure and ground state.", "The gap in r²SCAN is typically 20 to 30% too narrow, by our tests."], "caution": "Some of these results are doubtful; see the notes after them.", "structure": {"cell": {"a": 3.474, "c": 8.536}, "sites": [["Sr", "1a", 0, 0, 0], ["Ca", "2d", "1/3", "2/3", 0.3401], ["O", "1b", 0, 0, 0.5], ["O", "2d", "1/3", "2/3", 0.8198]], "relaxed_in": "r²SCAN", "starting_structure": "a calculated one from the Open Quantum Materials Database"}, "values": {"host_band_gap_eV": 5.0, "stable_charges": [0], "transition_levels": [], "formation_energy_with_fermi_level_at_valence_band_top_eV": {"0": 0.14}, "formation_energy_with_fermi_level_in_mid_gap_eV": 0.14, "growth_for_these_energies": {"favours_the_defect": "most", "chemical_potentials_from_elements_at_0_K_eV": {"Sr": 0.0, "Ca": -0.49}, "in_equilibrium_with": ["the phases into which the crystal would decompose, in its place", "solid CaO from the Materials Project", "solid SrO from the Materials Project"]}}, "ground_state": {"method": "r²SCAN", "program": "our DFT code", "energy_above_hull_meV_per_atom": 25, "magnetic_order": "none"}, "notes_on_the_results": {"notes": ["Aligned by the mean electrostatic potential, HSE06's valence-band top lies 0.73 eV below r²SCAN's, and its conduction-band bottom 0.35 eV above r²SCAN's, whose gap is 3.92 eV with the supercell's settings. Unless it is said below, a deep level stays put while those edges move, so its depth changes by that edge's shift.", "At a charge of 0, it has 6 O at 2.50 Å, where Ca had 6 O at 2.43 Å. At a charge of +1 the defect has the localised hole. 70% of its orbital is on one O. The O's 5 bonds to Ca, of 2.35 to 2.45 Å, lengthen by between 0.06 and 0.11 Å, and its bond to Sr, of 2.50 Å, lengthens by 0.04 Å.", "These energies put the crystal 25 meV per atom above its competing phases of other formulas, which is within the functional's error, so it is taken as level with them, which narrows the chemical potentials' range or fixes them.", "The following capture's numbers are only for information, and aren't settled, since the energy of one of its two charges isn't. At a charge of +1 the defect can capture an electron from the conduction-band bottom, which frees 4.65 eV. The atoms then move, by 1.4 amu^½ Å in mass-weighted distance, and give 0.86 eV to phonons, so the emission peaks at 3.79 eV. Of that relaxation, 0.45 eV is the correction for the cell's size, mostly for the ions' polarisation beyond it. The motion and its forces are only those within the cell. By the forces that set off that motion, the phonons' mean energy is 48 meV, and so the Huang–Rhys factor is 18. That makes the band 0.48 eV wide at half its height in the cold, and 0.56 eV at 300 K. The two states' parabolas cross 4.2 eV up, which is the classical barrier to capture without light. Any error in HSE06's gap passes into these energies.", "A hole traps itself beside it by 0.35 eV, and in the perfect crystal by perhaps 0.26 eV, so the defect hardly binds it, and the energy and levels at a charge of +1 aren't counted.", "These numbers aren't settled, and are only for information. With the Fermi level at the valence-band top, the formation energy came out at 1.63 eV at a charge of +2 and −0.21 eV at +1. A localised carrier's energy is from an orbital of the distorted cell without it, and moves with its band edge from r²SCAN to HSE06. Counted from the valence-band top, the runs put the level (+1/0) at 0.35 eV."], "on_the_method": {"known_error": "This sort of defect wasn't checked systematically, but donors' levels deeper than 0.1 eV were 0.4 eV from measured ones on average, and anion vacancies' 0.6 eV; formation energies were 0.5 eV off for Schottky and Frenkel pairs, nearly all in halides, and a like calculation of neutral oxygen vacancies was 0.8 eV off."}}, "run_times": {"this_property": ["Our DFT code, r²SCAN single point (6 atoms, 144 k-points): 4 s on 4 vCPUs (AMD EPYC).", "Our DFT code, HSE06 single point with band energies (6 atoms, 81 k-points, bands at 1 k-point): 15 s on 16 vCPUs (AMD EPYC).", "Our DFT code, r²SCAN single point with band energies (6 atoms, 243 k-points, bands at 4 k-points): 5 s on 4 vCPUs (AMD EPYC).", "Our DFT code, r²SCAN DFPT Γ-point phonons, permittivity and Born charges with their ground state (6 atoms, 144 k-points, further k-points of its own for the field's response): 31 s on 4 vCPUs (AMD EPYC).", "pydefect, finite-size charge corrections, 15 runs: 2 s each on 4 vCPUs (AMD EPYC), summing to 30 s.", "Its runs, timed or not, include those on the perfect crystal, and any on an element, but not those behind its hull of competing phases."]}}